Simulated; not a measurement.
{"formula": "K4W2OCl10", "space_group": "I4/mmm", "property": "band gap and magnetic moments under pressure", "method": {"name": "r²SCAN+U+rVV10 (U = 3 eV on W), from cells of slightly less and more volume with the shape and atoms relaxed, at 0 K", "program": "dft", "known_error": "In our tests of r²SCAN on nine mostly stiff crystals without moments, the gap's dE/d ln V was on average 1.0 eV from the measured one and its dE/dP 7 meV per GPa, though a soft crystal's error per GPa can be many times that, and those tests say nothing of a magnet's slopes."}, "notes": ["The slopes leave out spin–orbit coupling, which can change them.", "The remaining notes are on the crystal's structure and ground state.", "The magnetic orders were compared without spin–orbit coupling, which is strong on W, and can change which is lowest.", "r²SCAN+U+rVV10 can choose the wrong magnetic order, or give one to a crystal that really has none."], "caution": "Some of these results are doubtful; see the notes after them.", "structure": {"cell": {"a": 7.071, "c": 17.477}, "sites": [["K", "4c", 0, 0.5, 0], ["K", "4d", 0, 0.5, 0.25], ["W", "4e", 0, 0, 0.1072], ["O", "2a", 0, 0, 0], ["Cl", "4e", 0, 0, 0.2453], ["Cl", "16m", 0.2429, 0.2429, 0.1127]], "relaxed_in": "r²SCAN+U+rVV10 (U = 3 eV on W)", "starting_structure": "a measured one from the Crystallography Open Database"}, "values": {"gap_slope_with_pressure_meV_per_GPa": -44.3, "gap_slope_with_log_volume_eV": 0.87, "least_direct_gap_slope_with_log_volume_eV": 0.87, "log_moment_slope_with_log_volume": 0.1, "hydrostatic_bulk_modulus_GPa": 19.7}, "ground_state": {"method": "r²SCAN+U+rVV10", "program": "dft", "energy_above_hull_meV_per_atom": 0, "band_gap_eV": 1.36, "band_gap_with_spin_orbit_eV": 1.18, "magnetic_order": "antiferromagnetic"}, "notes_on_the_results": {"notes": ["With 2% less and more volume (steps of 0.02 in ln V), and the shape and atoms relaxed, in the same magnetic order, the pressure changes by +0.42 and −0.37 GPa, which is a bulk modulus of 19.7 GPa. Each 1% of volume changes a by 0.38% and c by 0.24%.", "The r²SCAN+U+rVV10 gap changes by −18 meV when squeezed and by +17 meV when stretched, so dE/d ln V is 0.87 eV and dE/dP is −44.3 meV per GPa.", "The gap stays direct, so the least direct gap has nearly the same slope.", "The integral of the spin density's size, which is 0.29 μB per atom, changes by −0.20% when squeezed and by +0.19% when stretched, so d ln m/d ln V is 0.10.", "A slope of under 1 eV in the volume is within the method's error, so even its sign is unsure.", "The remaining notes are on the crystal's structure and ground state.", "The ground state's band edges weren't searched for again with spin–orbit coupling, so its gap with that may be too wide.", "The gap in r²SCAN+U+rVV10 may be too narrow, but a U on Mo or W can also open a gap in a crystal that is really a metal."]}, "run_times": {"this_property": ["r²SCAN+U+rVV10 relaxation in a fixed cell, 6 runs (34 atoms, 48 k-points, spin-polarised): from 36 s (2 steps) to 79 s (5 steps) on 16 vCPUs (AMD EPYC), summing to 5.2 min.", "r²SCAN+U+rVV10 single point with band energies, 3 runs (34 atoms, 48 k-points, bands at 43 k-points, spin-polarised): 47 to 74 s each on 16 vCPUs (AMD EPYC), summing to 3.1 min.", "Together these used 2.2 vCPU-hours."]}}